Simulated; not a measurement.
{"formula": "La2Mg4FeRh", "space_group": "Amm2", "property": "electric field gradients and quadrupole couplings", "method": {"name": "r²SCAN", "program": "dft", "known_error": "In our tests on 74 crystals, none a known magnet or with a U, 83 quadrupole couplings lay typically 10% from the measured ones, but small ones can be far off, and in four salts with nearly degenerate d orbitals Fe's Mössbauer splittings were mostly 1.6 to 3 times too large."}, "notes": ["The gradients are for atoms at rest. Vzz is the tensor's principal value of largest size. A coupling is the size of eQVzz/h, for the isotope's tabulated quadrupole moment Q (Stone, IAEA, INDC(NDS)-0833, 2021). A site's number counts its element's sites in the structure's order.", "The gradients are those of the magnetic state, whose order, uneven filling of the orbitals or slight distortion can give a site a gradient or an asymmetry that the structure's symmetry forbids. Where it makes a site's atoms differ, the largest is given. An NQR line leaves out the hyperfine field of that order, which would split it.", "The remaining notes are on the crystal's structure and ground state.", "r²SCAN puts the magnetic metals Cr, Fe and Co too low in energy beside many of their compounds, so one that has been made can seem unstable, most of all where that element is among its competing phases.", "r²SCAN can give a metal moments that are too large, or that the real one lacks, and can choose the wrong order."], "caution": "Some of these results are doubtful; see the notes after them.", "values": {"sites": {"La1": {"Vzz_1e21_V_per_m2": -8.71, "asymmetry": 0.77, "Vzz_axis": "along b", "isotope": "139La", "quadrupole_coupling_size_MHz": 43.4, "highest_NQR_line_MHz": 8.72}, "La2": {"Vzz_1e21_V_per_m2": -3.92, "asymmetry": 0.38, "Vzz_axis": "along b", "isotope": "139La", "quadrupole_coupling_size_MHz": 19.5, "highest_NQR_line_MHz": 4.13}, "Mg1": {"Vzz_1e21_V_per_m2": 0.86, "asymmetry": 0.77, "isotope": "25Mg", "quadrupole_coupling_size_MHz": 4.13, "highest_NQR_line_MHz": 1.14}, "Mg2": {"Vzz_1e21_V_per_m2": 0.98, "asymmetry": 0.27, "isotope": "25Mg", "quadrupole_coupling_size_MHz": 4.74, "highest_NQR_line_MHz": 1.4}, "Fe": {"Vzz_1e21_V_per_m2": 8.58, "asymmetry": 0.71}, "Rh": {"Vzz_1e21_V_per_m2": 13.7, "asymmetry": 0.34}}}, "structure": {"cell": {"a": 8.333, "b": 4.391, "c": 10.234}, "sites": [["La", "2a", 0, 0, 0], ["La", "2b", 0.5, 0, 0.1078], ["Mg", "4c", 0.1988, 0, 0.7133], ["Mg", "4c", 0.3082, 0, 0.3968], ["Fe", "2a", 0, 0, 0.2739], ["Rh", "2b", 0.5, 0, 0.848]], "relaxed_in": "r²SCAN", "starting_structure": "a calculated one from the Open Quantum Materials Database"}, "ground_state": {"method": "r²SCAN", "program": "dft", "energy_above_hull_meV_per_atom": 122, "magnetic_order": "antiferromagnetic"}, "notes_on_the_results": {"notes": ["At Mg1, Mg2, Fe and Rh, a coarser mesh of k-points may change the gradient by up to a quarter, or by 0.04 × 10²¹ V/m² where it is small."]}, "run_times": {"this_property": ["r²SCAN single point with electric field gradients, 2 runs (16 atoms, spin-polarised): 93 s (288 k-points) and 2.9 min (576 k-points) on 16 vCPUs (AMD EPYC)."]}}